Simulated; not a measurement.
{"formula": "BiNiTeO6", "space_group": "P-31c", "property": "Bader charges", "method": {"name": "r²SCAN+U (U = 2.4 eV on Ni), with Bader's analysis of the density", "program": "our DFT code", "known_error": "In our tests on over 100 crystals, our DFT code's and VASP's mean charges of an element differed by 0.01 e in the median, and by about 0.3 e at most, in perchlorates, where our DFT code's match a calculation with all the electrons."}, "notes": ["A Bader charge is not an oxidation state: in a salt it's usually smaller, and in an alloy it also counts how the atoms share the space.", "Our own script averages the atoms' charges, and gives any maximum of the density on a bond between two like atoms of a non-metal or metalloid to those atoms.", "Electrons between the atoms, as in an electride, count as an atom's unless the density has a maximum there.", "The values leave out spin–orbit coupling.", "The remaining notes are on the crystal's structure and ground state.", "r²SCAN+U can choose the wrong magnetic order, or give one to a crystal that really has none."], "caution": "The crystal's structure or ground state is in some doubt; see the notes after the results.", "structure": {"cell": {"a": 5.146, "c": 9.828}, "sites": [["Bi", "2b", 0, 0, 0], ["Ni", "2c", "1/3", "2/3", 0.25], ["Te", "2d", "2/3", "1/3", 0.25], ["O", "12i", 0.0077, 0.3698, 0.6408]], "relaxed_in": "r²SCAN+U (U = 2.4 eV on Ni)", "starting_structure": "a calculated one from the Alexandria database"}, "values": {"mean_charges_e": {"Bi": 2.18, "Ni": 1.44, "Te": 3.4, "O": -1.17}, "mean_basin_volumes_Å3": {"Bi": 17.0, "Ni": 7.9, "Te": 8.6, "O": 13.2}}, "ground_state": {"method": "r²SCAN+U", "program": "our DFT code", "energy_above_hull_meV_per_atom": 8, "magnetic_order": "ferromagnetic"}, "notes_on_the_results": {"notes": ["The remaining notes are on the crystal's structure and ground state.", "The crystal comes out as a metal with its U, which suits insulators: a U favours moments, and an order of charges or orbitals that would open a gap can be missed."]}, "run_times": {"this_property": ["Our DFT code, r²SCAN+U single point with Bader charges (18 atoms, 600 k-points, spin-polarised): 54 s on 16 vCPUs (AMD EPYC)."]}}